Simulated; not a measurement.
{"property": "adsorption energy", "adsorbate": "F", "adsorbate_name": "fluorine atom", "adsorbate_formula": "F", "surface": "bare NiSi(010), in the setting Pnma, whose b is the shortest axis", "series": ["Adsorption of single atoms on bare NiSi(010), in the setting Pnma, whose b is the shortest axis, changing the element", "Adsorption of the radicals CH3, NH2, OH and F on bare NiSi(010), in the setting Pnma, whose b is the shortest axis, changing the element", "Adsorption of F on bare silicides and aluminides, changing the compound"], "definition": "The energy of the slab with one adsorbate, less those of the relaxed clean slab and the free adsorbate, so that a negative one means binding. It has no zero-point, thermal or spin–orbit term.", "method": "Plane-wave PAW DFT, with a dipole correction and Gaussian smearing of 0.2 eV, extrapolated to none. r²SCAN+rVV10 relaxed the slabs at a cutoff of 570 eV with a shifted 2×2 mesh, and their energies are single points with a shifted 3×3 mesh. rev-vdW-DF2, vdW-DF2 and RPBE each relaxed the lowest structure and its references again, with no search of its own (so a looser form may be lower in it) and with the slab scaled to its own lattice, at 510 eV (570 for vdW-DF2). The free adsorbate is in a box, at Γ with 0.01 eV of smearing. The DFT code's cutoffs are the middle of a smooth edge, and its single points have its search for lower electronic states. The slab's runs have no spin, and that with the adsorbate was tested for a magnetic state.", "slab": "The slab was cut from the bulk crystal, with 5 atomic layers. The lowest 2 are held at the bulk's places. Its cell has 40 Ni and 40 Si, and one adsorbate on one side, which is 0.89 per nm².", "search": "The learned potential PET-MAD with D3 and another learned potential proposed poses from 128 starts and 8 further moves. DFT took a few steps in 7 trials, and went on to relax 2. The search didn't look for reactions with the surface or for sites beneath it, which may lie lower. Starts were put in contact, so a barrier may lie between the gas and a structure here.", "known_errors": "This sort of face wasn't checked against measurements. On others r²SCAN+rVV10 mostly bound small adsorbates too strongly, with mean errors of 23% for atoms, radicals and CO on bare metals, 31% for other molecules there and 41% on bare conducting compounds. Against the RPA on its own structures, on Cu, Ru, Mo and TiN, r²SCAN+rVV10 bound molecules more strongly by 0.42 eV on average (44%, in 38 cases), and atoms and radicals by 0.45 eV (12%, in 17). rev-vdW-DF2 did so by 21% and 13%. In 70 random cases, two searches that were at least as thorough as this one differed by over 0.05 eV in five (by up to 1.2 eV, or about 50%), and in a sixth only one of them found a minimum with the molecule whole. So a lower structure is missed in a few per cent or more. In 25 cases, 1.3 to 2 times the area moved the energy by 0.02 eV on average (1%), and 0.19 at most. On ten metallic faces two more held layers moved CO's and O's energies by 0.06 eV on average (2%), and by 0.13 at most.", "notes": ["This five-layer slab takes a (1×2) distortion of up to 0.5 Å, which is calculated and not a measured one, and an adsorbate can change it.", "The energies here count from a higher, metastable form."], "doubts": ["Some of these results are doubtful; see the notes after them."], "adsorption_energy_eV": {"r²SCAN+rVV10": -5.57, "rev-vdW-DF2": -5.59, "vdW-DF2": -5.23, "RPBE": -5.21}, "the_same_from_half_of_F2_eV": {"r²SCAN+rVV10": -4.71, "rev-vdW-DF2": -4.41, "vdW-DF2": -4.32, "RPBE": -4.23}, "in_r²SCAN+rVV10": {"geometry": {"about": "A bond here is a distance within 0.4 Å of the sum of two covalent radii, or 0.3 Å with H.", "binding": "It is bonded to 1 Si of the surface.", "bonds_to_the_surface": {"adsorbate F to surface Si": {"ang": [1.61], "bond_index_ICOBI": [0.61]}}, "height_of_its_lowest_F_over_the_outermost_Ni_and_Si_ang": 1.6, "largest_move_in_the_slab_but_for_H_ang": {"Si": 0.11}, "shortest_distance_to_its_periodic_images_ang": 10.18}, "parts_of_the_energy_eV": {"straining_the_slab": 0.06, "joining_the_two_in_those_shapes": -5.63}, "rVV10's_term_within_the_whole_eV": -0.06, "bader_charges_e": {"net_on_the_adsorbate's_atoms": -0.89, "at_its_closest_bonds_before_and_after": {"surface Si": [0.27, 1.06]}}, "work_function_clean_and_covered_eV": [4.81, 4.97], "moments_muB": {"free_adsorbate": 1.0, "clean_slab": 0.0, "slab_with_the_adsorbate": 0.0, "of_which_on_the_adsorbate_by_hirshfeld": 0.0}, "vibrations": {"about": "Harmonic and unscaled. The slab is fixed but for atoms bonded to the adsorbate (unless 6.5 or more times as heavy as their partner), so some modes are partly the slab's. The zero-point change is with all of it fixed. The adsorbed list has only modes with over 12% of their kinetic energy on the adsorbate. Modes against the surface are rough, and those under 100 cm⁻¹ aren't listed.", "adsorbed_per_cm": [836], "change_of_zero_point_energy_on_adsorption_eV": 0.06}, "structure": {"about": "In Å, from the slab's nearest atom, with z along the outward normal.", "cell_ang": [[10.179, 0.0, 0.0], [0.0, 11.095, 0.0], [0.0, 0.0, 24.0]], "adsorbate": ["F 0.34 -0.59 1.46"], "nearest_atoms_of_the_slab": ["Si 0.00 0.00 0.00", "Ni 0.96 -1.62 -1.56", "Ni -1.69 1.49 -0.15", "Ni 0.87 2.24 -0.24", "Si 2.54 -2.70 -0.14", "Ni -1.57 -1.03 -1.45", "Si 1.86 0.59 -1.54", "Si -2.53 -2.67 -0.09", "Ni 0.84 -4.12 -0.13", "Ni 3.38 1.48 -0.14"]}}, "as_the_other_functionals_relaxed_it": {"rev-vdW-DF2": {"lattice_longer_by_percent": 0.9, "binding": "It is bonded to 1 Si of the surface. Within the slab 3 Ni–Si bonds formed.", "bond_from_its_F_to_Si_ang": 1.63, "clean_slab's_largest_move_from_r²SCAN+rVV10's_scaled_one_ang": 0.5}, "vdW-DF2": {"lattice_longer_by_percent": 4.0, "bond_from_its_F_to_Si_ang": 1.65, "clean_slab's_largest_move_from_r²SCAN+rVV10's_scaled_one_ang": 0.5}, "RPBE": {"lattice_longer_by_percent": 1.8, "bond_from_its_F_to_Si_ang": 1.64}}, "orbital_levels_from_the_vacuum_eV": {"about": "An empty level within 1.2 eV of the vacuum is left out.", "r²SCAN+rVV10": {"free_adsorbate": {"highest_filled": -10.74, "lowest_empty": -8.07}}}, "notes_on_the_results": {"doubts": ["In rev-vdW-DF2 an atom of the slab far from the adsorbate moved by 0.5 Å, so that value may depend on the size of the cell, and compare two forms of the slab."]}, "runs_below": "They are those on the slab with its adsorbate, and any that ran out of memory. The references' had like inputs, and are left out with their warnings. The first steps were stopped after six on purpose, which the DFT code can call a failure.", "run_times": ["relaxations with a learned potential, and not DFT (81 atoms): 10 s on one shared H100.", "search for poses with the learned potential PET-MAD-S 1.6.0 and D3 (81 atoms): 361 s on 16 vCPUs (Intel Xeon).", "r²SCAN+rVV10 first steps from several poses in the DFT code, 2 runs (81 atoms): 740 to 763 s each on 8 vCPUs (AMD EPYC).", "r²SCAN+rVV10 relaxation (81 atoms): 120 s on 8 vCPUs (AMD EPYC).", "r²SCAN+rVV10 forces at displaced structures, for vibrations, in the DFT code (81 atoms): 709 s on 8 vCPUs (AMD EPYC).", "r²SCAN+rVV10 single point (81 atoms): 793 s on 16 vCPUs (AMD EPYC).", "rev-vdW-DF2 relaxation (81 atoms): 62 s on 8 vCPUs (AMD EPYC).", "rev-vdW-DF2 single point (81 atoms): 94 s on 8 vCPUs (AMD EPYC).", "vdW-DF2 relaxation (81 atoms): 155 s on 8 vCPUs (AMD EPYC).", "vdW-DF2 single point (81 atoms): 61 s on 8 vCPUs (AMD EPYC).", "RPBE relaxation (81 atoms): 75 s on 8 vCPUs (AMD EPYC).", "RPBE single point (81 atoms): 82 s on 8 vCPUs (AMD EPYC)."]}